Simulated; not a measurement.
{"formula": "ZnMnInS4", "space_group": "Imma", "property": "orbital make-up of the electronic states", "method": {"name": "r²SCAN, with Löwdin's projections of the states", "program": "our DFT code", "known_error": "In our tests on 61 crystals, our DFT code and VASP agreed within 0.05 eV on a centre and 1 point on a share nine times in ten, but another choice of orbitals often changes a share by 10 to 60% of itself, and typically moves a centre by 0.1 eV, or by 0.3 for an early metal's d and 0.7 for a metal's p."}, "notes": ["Our DFT code projects the states on free atoms' orbitals, made orthogonal by Löwdin's method, and our own script averages over energy, so counts and shares are approximate.", "A shell's centre is the mean energy of the middle 80% of its filled states, over all its element's atoms, and its marks are the means around their 10% and 90% points. Its count includes its share of the bonds, so a formally empty shell has one too.", "In our tests against measurement (in arXiv:1505.05245 and arXiv:2007.11150), r²SCAN put the d states of Zn and Cd 1.6 to 3.2 eV too high.", "Energies are from the Fermi level, and states are counted down to −12 eV, or −17 for Zn 3d, In 5s, In 5p and S 3p. A shell may have gaps between its marks, so its centre is a mean and needn't be a level. Weight in a distant band can pull a mark far out, and the centre too.", "Densities of states are of both spins, and are converged to about 5%, except beside narrow peaks and in dips. Those at the Fermi level are averaged over about 0.1 eV, so beside a steep edge they take in its tail.", "The rest of the states lies in shells that aren't named, such as most elements' outer s, or in no orbital, as between the atoms. Most metals' empty p shells aren't projected on, so their neighbours' counts and shares take in part of that weight.", "These states are calculated without spin–orbit coupling, which would split In 5p.", "The remaining notes are on the crystal's structure and ground state.", "Without a U, r²SCAN can turn an insulating sulfide or selenide with moments into a metal, as r²SCAN did GaV₄S₈ in our tests, though most such metals had no gap in HSE06 either.", "r²SCAN can give a metal moments that are too large, or that the real one lacks, and can choose the wrong order."], "values": {"filled_shells": {"Zn 3d": {"electrons_per_atom": 10.0, "centre_eV": -7.06, "lower_mark_eV": -7.3, "upper_mark_eV": -6.3}, "Mn 3d": {"electrons_per_atom": 5.2, "centre_eV": -3.54, "lower_mark_eV": -4.8, "upper_mark_eV": -1.7}, "In 5s": {"electrons_per_atom": 0.9, "centre_eV": -7.11, "lower_mark_eV": -14.0, "upper_mark_eV": -3.9}, "In 5p": {"electrons_per_atom": 1.6, "centre_eV": null, "lower_mark_eV": null, "upper_mark_eV": -2.3}, "S 3p": {"electrons_per_atom": 4.9, "centre_eV": -3.19, "lower_mark_eV": -5.9, "upper_mark_eV": -1.3}}, "states_at_the_fermi_level_per_eV_per_atom": 0.16, "mean_states_per_eV_per_atom_in_ranges_from_the_fermi_level": {"−1.5 to 0 eV": 0.34, "−0.3 to 0 eV": 0.19, "0 to 0.3 eV": 0.26, "0 to 1.5 eV": 0.15}, "shares_at_the_fermi_level_percent": {"S 3p": 64, "Mn 3d": 29, "In 5p": 1, "Zn 3d": 1, "the rest": 5}, "states_at_the_fermi_level_per_eV_per_atom_of_its_element": {"Zn 3d": 0.006, "Mn 3d": 0.33, "In 5s": 0.001, "In 5p": 0.013, "S 3p": 0.18}}, "structure": {"cell": {"a": 7.364, "b": 7.462, "c": 10.196}, "sites": [["Zn", "4e", 0, 0.25, 0.626], ["Mn", "4c", 0.25, 0.25, 0.25], ["In", "4a", 0, 0, 0], ["S", "8h", 0, 0.0193, 0.2535], ["S", "8i", 0.2449, 0.25, 0.0135]], "relaxed_in": "r²SCAN", "starting_structure": "a calculated one from the Alexandria database"}, "ground_state": {"method": "r²SCAN", "program": "our DFT code", "energy_above_hull_meV_per_atom": 51, "magnetic_order": "ferromagnetic"}, "notes_on_the_results": {"notes": ["Part of In 5p lies far down, among the s bands, which pull its lower mark down to −13.7 eV, and can pull its centre too, which comes out at −7.53 eV, so neither is given as a value.", "Within 1.5 eV of the Fermi level the density of states, per eV and atom and averaged over about 0.1 eV, is highest (0.78) at −1.15 eV. Within 1.5 eV of the Fermi level it is lowest (0.004) at +0.75 eV."]}, "run_times": {"this_property": ["Our DFT code, r²SCAN single point with density of states (14 atoms, 7×7×7 k-mesh, 13×13×13 k-mesh for the density of states, spin-polarised): 1.7 min on 16 vCPUs (AMD EPYC)."]}}